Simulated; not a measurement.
{"formula": "K3CeNb2O8", "space_group": "P-3m1", "property": "band gap", "method": {"name": "HSE06, without phonons or spin–orbit coupling", "program": "dft", "known_error": "We have no test on such magnets, and in our tests on 44 magnetic insulators of 3d metals HSE06 missed the measured gap by 0.7 eV on average."}, "notes": ["The remaining notes are on the crystal's structure and ground state.", "r²SCAN+U can choose the wrong magnetic order, or give one to a crystal that really has none."], "caution": "The crystal's structure or ground state is in some doubt; see the notes after the results.", "structure": {"cell": {"a": 6.234, "c": 7.705}, "sites": [["K", "1a", 0, 0, 0], ["K", "2d", "1/3", "2/3", 0.3352], ["Ce", "1b", 0, 0, 0.5], ["Nb", "2d", "1/3", "2/3", 0.7815], ["O", "2d", "1/3", "2/3", 0.0139], ["O", "6i", 0.173, 0.827, 0.6892]], "relaxed_in": "r²SCAN+U (U = 1 eV on Ce)", "starting_structure": "a calculated one, made by putting other elements into a structure from the Materials Project or the Crystallography Open Database and relaxing it with the learned potential PET-OMat"}, "values": {"band_gap_eV": 3.32, "gap_type": "direct", "valence_top_at": "Γ", "conduction_bottom_at": "Γ", "least_direct_gap_eV": 3.32, "sizes_of_the_largest_moments_within_atomic_spheres_μB": {"Ce": 0.94}}, "ground_state": {"method": "r²SCAN+U", "program": "dft", "energy_above_hull_meV_per_atom": 44, "band_gap_eV": 1.77, "magnetic_order": "ferromagnetic", "kind_of_order_is_decided_in_this_method": false}, "notes_on_the_results": {"notes": ["Both edges belong to the majority spin.", "The valence bands are as high at K, to within 0.01 eV.", "The remaining notes are on the crystal's structure and ground state.", "The magnetic order is undecided, since the lowest states are too close to rank with confidence."]}, "run_times": {"this_property": ["HSE06 single point with band energies (14 atoms, 36 k-points, bands at 3 k-points, spin-polarised): 1.8 min on 16 vCPUs (Intel Xeon)."]}}